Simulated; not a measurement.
{"formula": "RbGdMgSe3", "space_group": "Cmcm", "property": "relaxed structure and formation energy", "method": {"name": "r²SCAN+rVV10", "program": "dft"}, "notes": ["A learned potential took the relaxation's first steps, and DFT finished it. No distortion of lower symmetry was looked for, except any that an order of spins or orbitals brings, so the crystal may be unstable against one.", "The hull is built from a list of measured and predicted phases of these elements, in the same method. Most of those were relaxed by a learned potential and then loosely by DFT, which in a few left the potential's cell as it was.", "A label such as Se1 counts that element's sites, in the structure's order.", "The formation energy is relative to bcc Rb, ferromagnetic hcp Gd, hcp Mg and trigonal Se.", "Our list of phases has no other structure of this formula, so none was compared.", "Its gap is called direct or indirect in the zone of the magnetic cell, which is twice as large as the crystal's primitive cell and folds its bands.", "The gap in r²SCAN+rVV10 is typically 20 to 30% too narrow, by our tests.", "r²SCAN+rVV10 can choose the wrong magnetic order, or give one to a crystal that really has none."], "structure": {"cell": {"a": 4.254, "b": 15.002, "c": 11.187}, "sites": [["Rb", "4c", 0, 0.2583, 0.25], ["Gd", "4a", 0, 0, 0], ["Mg", "4c", 0, 0.5388, 0.25], ["Se", "4c", 0, 0.9401, 0.25], ["Se", "8f", 0, 0.375, 0.5567]], "relaxed_in": "r²SCAN+rVV10", "before_relaxation": {"source": "a calculated one from the Alexandria database", "space_group": "Cmcm", "cell": {"a": 4.299, "b": 15.552, "c": 11.304}, "sites": [["Rb", "4c", 0, 0.2556, 0.25], ["Gd", "4a", 0, 0, 0], ["Mg", "4c", 0, 0.5341, 0.25], ["Se", "4c", 0, 0.9383, 0.25], ["Se", "8f", 0, 0.3799, 0.5585]]}}, "values": {"formation_energy_eV_per_atom": -1.79, "energy_above_hull_meV_per_atom": 40, "cohesive_energy_eV_per_atom": 4.3, "band_gap_eV": 2.7, "gap_is_direct": false, "least_direct_gap_eV": 2.76, "density_g_per_cm3": 4.69, "volume_Å3_per_atom": 29.75, "magnetic_order": "antiferromagnetic", "kind_of_order_is_decided_in_this_method": true, "net_moment_μB_per_formula_unit": 0.0, "dimensions_of_bonding": 3, "is_polar": false, "nearest_neighbours_Å": {"Mg–Se": 2.52, "Gd–Se": 2.91, "Rb–Se": 3.46}, "neighbours": {"Rb": "8 Se (2 at 3.46, 4 at 3.63 and 2 at 3.85 Å)", "Gd": "6 Se (4 at 2.91 and 2 at 2.94 Å) [GdSe₆ octahedron, angles 86 to 94°]", "Mg": "4 Se (2 at 2.52 and 2 at 2.59 Å) [MgSe₄ tetrahedron, angles 107 to 118°]", "Se1": "2 Mg at 2.59 Å (110° apart), 2 Gd at 2.94 Å and 2 Rb at 3.46 Å", "Se2": "1 Mg at 2.52 Å, 2 Gd at 2.91 Å and 3 Rb (2 at 3.63 and 1 at 3.85 Å)"}, "shortest_distances_of_other_pairs_Å": {"Gd–Mg": 3.56, "Rb–Mg": 3.92}, "lowest_mixture_of_other_formulas": [{"formula": "RbGdSe2", "space_group": "R-3m", "share_of_atoms": 0.667, "formation_energy_eV_per_atom": -2.008, "structure_is_from": "the Materials Project"}, {"formula": "MgSe", "space_group": "Fm-3m", "share_of_atoms": 0.333, "formation_energy_eV_per_atom": -1.473, "structure_is_from": "the Materials Project"}], "energy_above_that_mixture_meV_per_atom": 40}, "notes_on_the_results": {"notes": ["Through its 6 Se, Gd shares edges with 2 Gd and 4 Mg, and corners with 2 Gd (Gd–Se–Gd 144°). Through its 4 Se, Mg shares edges with 4 Gd, and corners with 2 Mg (Mg–Se–Mg 110°). That count leaves out Rb."], "on_the_method": {"known_error": "On compounds with a large volume per atom in our tests, it missed measured formation enthalpies by 0.06 eV per atom and volumes by 1.7% on average. Its competing phases and elements may have used any of our builds. Put on one zero, their energies agreed within 0.13 meV per atom in nine of ten, but about one magnetic run in fifty ended in another state."}}, "run_times": {"relaxation_and_ground_state": ["The learned potential PET-OMat, first guess at the structure, which DFT may not use (12 atoms): 6 s on 4 vCPUs (AMD EPYC).", "r²SCAN+rVV10 single point, 7 runs (spin-polarised): from 14 s (12 atoms, 48 k-points, light settings) to 30 s (12 atoms, 24 k-points) on 4 vCPUs (Intel Xeon), summing to 2.5 min.", "r²SCAN+rVV10 single point, 8 runs (spin-polarised): from 13 s (12 atoms, 144 k-points) to 62 s (24 atoms, 72 k-points) on 16 vCPUs (Intel Xeon), summing to 3.1 min.", "r²SCAN+rVV10 relaxation (12 atoms, 24 k-points, spin-polarised, 7 steps): 34 s on 16 vCPUs (Intel Xeon).", "r²SCAN+rVV10 single point with band energies, 2 runs (24 atoms, 72 k-points, spin-polarised): 74 s (bands at 36 k-points) and 96 s (bands at 68 k-points) on 16 vCPUs (Intel Xeon).", "Together these used 1.9 vCPU-hours."]}}